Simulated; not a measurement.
{"formula": "CrFeGe2", "space_group": "P2_1", "property": "electric field gradients and quadrupole couplings", "method": {"name": "r²SCAN", "program": "dft", "known_error": "In our tests on 74 crystals, none a known magnet or with a U, 83 quadrupole couplings lay typically 10% from the measured ones, but small ones can be far off, and in four salts with nearly degenerate d orbitals Fe's Mössbauer splittings were mostly 1.6 to 3 times too large."}, "notes": ["The gradients are for atoms at rest. Vzz is the tensor's principal value of largest size. A coupling is the size of eQVzz/h, for the isotope's tabulated quadrupole moment Q (Stone, IAEA, INDC(NDS)-0833, 2021). A site's number counts its element's sites in the structure's order.", "The gradients are those of the magnetic state, whose order, uneven filling of the orbitals or slight distortion can give a site a gradient or an asymmetry that the structure's symmetry forbids. Where it makes a site's atoms differ, the largest is given. An NQR line leaves out the hyperfine field of that order, which would split it.", "The remaining notes are on the crystal's structure and ground state.", "r²SCAN puts the magnetic metals Cr, Fe and Co too low in energy beside many of their compounds, so one that has been made can seem unstable, most of all where that element is among its competing phases.", "r²SCAN can give a metal moments that are too large, or that the real one lacks, and can choose the wrong order."], "caution": "Some of these results are doubtful; see the notes after them.", "values": {"sites": {"Cr": {"Vzz_1e21_V_per_m2": 1.22, "asymmetry": 0.53, "Vzz_axis": "at 17° to its shortest bond (to Ge)", "isotope": "53Cr", "quadrupole_coupling_size_MHz": 4.44, "highest_NQR_line_MHz": 2.32}, "Fe": {"Vzz_1e21_V_per_m2": -2.45, "asymmetry": 0.83}, "Ge1": {"Vzz_1e21_V_per_m2": -9.79, "asymmetry": 0.54, "isotope": "73Ge", "quadrupole_coupling_size_MHz": 46.4, "highest_NQR_line_MHz": 7.54}, "Ge2": {"Vzz_1e21_V_per_m2": -7.28, "asymmetry": 0.6, "isotope": "73Ge", "quadrupole_coupling_size_MHz": 34.5, "highest_NQR_line_MHz": 5.58}}}, "structure": {"cell": {"a": 4.727, "b": 4.8, "c": 4.746, "beta": 91.26}, "sites": [["Cr", "2a", 0.1485, 0, 0.1198], ["Fe", "2a", 0.3662, 0.7252, 0.618], ["Ge", "2a", 0.1573, 0.2038, 0.5969], ["Ge", "2a", 0.3399, 0.5184, 0.0953]], "relaxed_in": "r²SCAN", "starting_structure": "a calculated one from the Materials Project"}, "ground_state": {"method": "r²SCAN", "program": "dft", "energy_above_hull_meV_per_atom": 93, "magnetic_order": "ferromagnetic"}, "notes_on_the_results": {"notes": ["By Löwdin's projections, Cr's d orbitals hold 5.31 electrons, and dxy + dx²−y² − (dxz + dyz)/2 − dz² is +0.07, with z along the axis of Vzz. These counts move charge from anions to cations, so they compare only between sites with like neighbours, and to about 0.03 electron. A positive imbalance makes Vzz more positive, but uneven p orbitals, which aren't counted, often outweigh it.", "At Fe, Ge1 and Ge2, a coarser mesh of k-points may change the gradient by up to a quarter, or by 0.04 × 10²¹ V/m² where it is small.", "Where the asymmetry is near 1, Vzz's sign and axis say little."]}, "run_times": {"this_property": ["r²SCAN single point with electric field gradients, 2 runs (8 atoms, spin-polarised): 2.8 min (1,764 k-points) and 4.0 min (3,672 k-points) on 16 vCPUs (AMD EPYC).", "r²SCAN single point (8 atoms, 864 k-points, spin-polarised): 95 s on 16 vCPUs (AMD EPYC).", "Together these used 2.2 vCPU-hours."]}}